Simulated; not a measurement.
{"formula": "Ba2CdZnO2Se2", "space_group": "P3m1", "property": "Bader charges", "method": {"name": "r²SCAN, with Bader's analysis of the density", "program": "our DFT code", "known_error": "In our tests on over 100 crystals, our DFT code's and VASP's mean charges of an element differed by 0.01 e in the median, and by about 0.3 e at most, in perchlorates, where our DFT code's match a calculation with all the electrons."}, "notes": ["Sites are numbered by element in the order of the structure's list, and are given only where an element's atoms differ by 0.05 e or more.", "A Bader charge is not an oxidation state: in a salt it's usually smaller, and in an alloy it also counts how the atoms share the space.", "Our own script averages the atoms' charges, and gives any maximum of the density on a bond between two like atoms of a non-metal or metalloid to those atoms.", "The remaining notes are on the crystal's structure and ground state.", "The gap of an oxide of Zn, Cd, In or tetravalent Sn in r²SCAN is often half the real one."], "values": {"mean_charges_e": {"Ba": 1.52, "Cd": 0.87, "Zn": 0.93, "O": -1.37, "Se": -1.05}, "charges_of_unlike_sites_e": {"Se1": -1.07, "Se2": -1.02}, "mean_basin_volumes_Å3": {"Ba": 26.7, "Cd": 21.0, "Zn": 14.9, "O": 18.1, "Se": 34.3}}, "structure": {"cell": {"a": 4.233, "c": 12.513}, "sites": [["Ba", "1a", 0, 0, 0], ["Ba", "1b", "1/3", "2/3", 0.4829], ["Cd", "1c", "2/3", "1/3", 0.7134], ["Zn", "1c", "2/3", "1/3", 0.212], ["O", "1c", "2/3", "1/3", 0.0616], ["O", "1c", "2/3", "1/3", 0.5436], ["Se", "1a", 0, 0, 0.28], ["Se", "1b", "1/3", "2/3", 0.7986]], "relaxed_in": "r²SCAN", "starting_structure": "a calculated one from the Open Quantum Materials Database"}, "ground_state": {"method": "r²SCAN", "program": "our DFT code", "energy_above_hull_meV_per_atom": 24, "magnetic_order": "none"}, "run_times": {"this_property": ["Our DFT code, r²SCAN single point with Bader charges (8 atoms, 225 k-points): 11 s on 4 vCPUs (AMD EPYC)."]}}